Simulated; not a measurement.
{"formula": "Y3S4", "space_group": "Cmmm", "property": "plasma frequency and Fermi velocity", "method": {"name": "r²SCAN", "program": "The DFT code and BoltzTraP2 26.3.1", "known_error": "In our tests on 28 metals, its plasma frequencies missed the measured ones by 13% in the median and were mostly too high, most of all in the magnets Fe and FeSn, at 1.7 and 2.6 times the measured."}, "notes": ["BoltzTraP2 interpolated the bands from 504 irreducible k-points. The sums over the Fermi surface are at 300 K, without spin–orbit coupling. The plasma frequency is Drude's, unscreened. All electrons are taken to have one mean free path λ, which isn't calculated. Correlations that make electrons heavier are left out."], "caution": "The crystal's structure or ground state is in some doubt; see the notes after the results.", "values": {"plasma_frequency_eV": 3.71, "rms_fermi_velocity_1e5_m_per_s": 7.44, "resistivity_times_mean_free_path_1e-16_ohm_m2": 27.0, "lowest_plasma_frequency_eV": 3.14, "highest_plasma_frequency_eV": 4.01, "resistivity_times_mean_free_path_along_best_axis_1e-16_ohm_m2": 24.2, "resistivity_times_mean_free_path_along_worst_axis_1e-16_ohm_m2": 33.6}, "structure": {"cell": {"a": 7.84, "b": 10.912, "c": 3.934}, "sites": [["Y", "2a", 0, 0, 0], ["Y", "4f", 0.25, 0.25, 0.5], ["S", "4h", 0.241, 0, 0.5], ["S", "4i", 0, 0.2521, 0]], "relaxed_in": "r²SCAN", "starting_structure": "a calculated one from the Alexandria database"}, "ground_state": {"method": "r²SCAN", "program": "dft", "energy_above_hull_meV_per_atom": 10, "magnetic_order": "none"}, "notes_on_the_results": {"notes": ["The plasma frequency is 4.01 eV along c, 3.93 along a and 3.14 along b, with a root mean square of 3.71. On their own k-mesh, these sums have 0.23 states per eV and atom at the Fermi level.", "The resistivity times λ is 24.2 × 10⁻¹⁶ Ω m² along c, 25.0 along a and 33.6 along b, with a harmonic mean of 27.0.", "The remaining notes are on the crystal's structure and ground state.", "Another structure of this formula, one built by analogy with a form of Y₃Se₂S₂, in space group C2/m, lies 10 meV per atom below the crystal."]}, "run_times": {"this_property": ["r²SCAN single point with band energies (7 atoms, 250 k-points, bands at 80 k-points): 13 s on 4 vCPUs (AMD EPYC).", "r²SCAN single point with band energies, 4 runs (7 atoms, 250 k-points): from 9 s (bands at 198 k-points) to 12 s (bands at 504 k-points) on 16 vCPUs (AMD EPYC), summing to 41 s.", "BoltzTraP2, band interpolation and Boltzmann transport, 3 runs (7 atoms): from 3 s (2 bands, 80 irreducible k-points) to 4 s (3 bands, 198 irreducible k-points) on 4 vCPUs (AMD EPYC), summing to 10 s.", "Together these used 12 vCPU-minutes."]}}